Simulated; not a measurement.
{"formula": "TiV2Te6", "space_group": "C2/m", "property": "magnetic moments under pressure", "method": {"name": "r²SCAN+rVV10, from cells of slightly less and more volume with the shape and atoms relaxed, at 0 K", "program": "dft", "known_error": "In our tests of r²SCAN on three strongly magnetic metals, the net moment's fall with pressure was within 12% of the measured one in two of them, but three times too small in YFe₂, and in 29 crystals whose d ln m/d ln V was 1 or more, another meta-GGA found no magnetic order in half, and typically differed by a factor of two in the rest."}, "notes": ["Its molecules, chains or layers are only weakly bound to one another, so the modulus, and any slope per GPa, is rough.", "The values leave out spin–orbit coupling.", "The remaining notes are on the crystal's structure and ground state.", "r²SCAN+rVV10 can give a metal moments that are too large, or that the real one lacks, and can choose the wrong order."], "caution": "The crystal's structure or ground state is in some doubt; see the notes after the results.", "values": {"log_moment_slope_with_log_volume": 0.49, "hydrostatic_bulk_modulus_GPa": 33.0}, "structure": {"cell": {"a": 14.551, "b": 3.678, "c": 9.233, "beta": 106.85}, "sites": [["Ti", "2a", 0, 0, 0], ["V", "4i", 0.3451, 0, 0.6832], ["Te", "4i", 0.0179, 0, 0.3077], ["Te", "4i", 0.2999, 0, 0.3706], ["Te", "4i", 0.3571, 0, 0.981]], "relaxed_in": "r²SCAN+rVV10", "starting_structure": "a calculated one, made by putting other elements into a structure from the Materials Project or the Crystallography Open Database and relaxing it with the learned potential PET-OMat"}, "ground_state": {"method": "r²SCAN+rVV10", "program": "dft", "energy_above_hull_meV_per_atom": 67, "magnetic_order": "ferromagnetic", "kind_of_order_is_decided_in_this_method": false}, "notes_on_the_results": {"notes": ["With 2% less and more volume (steps of 0.02 in ln V), and the shape and atoms relaxed, in the same magnetic order, the pressure changes by +0.71 and −0.61 GPa, which is a bulk modulus of 33.0 GPa. Each 1% of volume changes a by 0.49%, b by 0.20% and c by 0.41%, and the angles too.", "The integral of the spin density's size, which is 0.57 μB per atom, changes by −1.05% when squeezed and by +0.92% when stretched, so d ln m/d ln V is 0.49. The net moment changes by −0.018 and +0.012 μB per formula unit.", "The remaining notes are on the crystal's structure and ground state.", "The magnetic order is undecided, since the lowest states are too close to rank with confidence."]}, "run_times": {"this_property": ["r²SCAN+rVV10 relaxation in a fixed cell, 9 runs (9 atoms, 432 k-points, spin-polarised): from 43 s (3 steps) to 90 s (5 steps) on 16 vCPUs (AMD EPYC), summing to 8.9 min."]}}